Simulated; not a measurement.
{"formula": "Cu6FeO8", "space_group": "Fm-3m", "property": "Bader charges", "method": {"name": "r²SCAN+U (U = 3 eV on Cu and 2.5 eV on Fe), with Bader's analysis of the density", "program": "our DFT code", "known_error": "In our tests on over 100 crystals, our DFT code's and VASP's mean charges of an element differed by 0.01 e in the median, and by about 0.3 e at most, in perchlorates, where our DFT code's match a calculation with all the electrons."}, "notes": ["Sites are numbered by element in the order of the structure's list, and are given only where an element's atoms differ by 0.05 e or more.", "A range is over the atoms of one site, which the magnetic order or its distortion makes unlike.", "A Bader charge is not an oxidation state: in a salt it's usually smaller, and in an alloy it also counts how the atoms share the space.", "Our own script averages the atoms' charges, and gives any maximum of the density on a bond between two like atoms of a non-metal or metalloid to those atoms.", "Electrons between the atoms, as in an electride, count as an atom's unless the density has a maximum there.", "The remaining notes are on the crystal's structure and ground state.", "r²SCAN+U can choose the wrong magnetic order, or give one to a crystal that really has none."], "caution": "The crystal's structure or ground state is in some doubt; see the notes after the results.", "values": {"mean_charges_e": {"Cu": 1.13, "Fe": 1.94, "O": -1.09}, "charges_of_unlike_sites_e": {"Cu": {"from": 1.11, "to": 1.17}, "O": {"from": -1.13, "to": -1.06}}, "mean_basin_volumes_Å3": {"Cu": 13.7, "Fe": 7.9, "O": 11.5}}, "structure": {"cell": {"a": 9.059}, "sites": [["Cu", "24d", 0, 0.25, 0.25], ["Fe", "4a", 0, 0, 0], ["O", "32f", 0.1388, 0.1388, 0.1388]], "relaxed_in": "r²SCAN+U (U = 3 eV on Cu and 2.5 eV on Fe)", "starting_structure": "a calculated one, made by putting other elements into a structure from the Materials Project or the Crystallography Open Database and relaxing it with the learned potential PET-OMat"}, "ground_state": {"method": "r²SCAN+U", "program": "our DFT code", "energy_above_hull_meV_per_atom": 80, "magnetic_order": "ferrimagnetic", "kind_of_order_is_decided_in_this_method": false}, "notes_on_the_results": {"notes": ["The basins leave out 2% of the cell, where the density is under 0.001 electrons per bohr³.", "The remaining notes are on the crystal's structure and ground state.", "The magnetic order is undecided, since the lowest states are too close to rank with confidence.", "In its magnetic order, a distortion strains the crystal by up to 1.2% and shifts atoms by up to 0.07 Å, which is averaged out in the structure that is given.", "The crystal comes out as a metal with its U, which suits insulators: a U favours moments, and an order of charges or orbitals that would open a gap can be missed."]}, "run_times": {"this_property": ["Our DFT code, r²SCAN+U single point with Bader charges (15 atoms, 8×8×8 k-mesh, spin-polarised): 1.8 min on 16 vCPUs (Intel Xeon)."]}}